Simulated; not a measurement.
{"formula": "KBC4N4", "space_group": "I4_1/a", "property": "relaxed structure and formation energy", "method": {"name": "r²SCAN", "program": "dft", "known_error": "On compounds other than oxides and halides in our tests, it missed measured formation enthalpies by 0.06 eV per atom and volumes by 1.6% on average. Its competing phases and elements may have used any of our builds. Put on one zero, their energies agreed within 0.13 meV per atom in nine of ten, but about one magnetic run in fifty ended in another state."}, "notes": ["A learned potential took the relaxation's first steps, and DFT finished it. No distortion of lower symmetry was looked for, except any that an order of spins or orbitals brings, so the crystal may be unstable against one.", "The hull is built from a list of measured and predicted phases of these elements, in the same method. Most of those were relaxed by a learned potential and then loosely by DFT, which in a few left the potential's cell as it was.", "Our list of phases has no other structure of this formula, so none was compared.", "The gap in r²SCAN is typically 20 to 30% too narrow, by our tests."], "structure": {"origin_choice": 2, "cell": {"a": 6.992, "c": 14.18}, "sites": [["K", "4a", 0, 0.25, 0.125], ["B", "4b", 0, 0.25, 0.625], ["C", "16f", 0.1075, 0.0974, 0.6883], ["N", "16f", 0.1872, 0.4845, 0.2672]], "relaxed_in": "r²SCAN", "before_relaxation": {"source": "a calculated one from the Materials Project", "space_group": "I4_1/a", "origin_choice": 2, "cell": {"a": 7.142, "c": 14.501}, "sites": [["K", "4a", 0, 0.25, 0.125], ["B", "4b", 0, 0.25, 0.625], ["C", "16f", 0.1017, 0.0979, 0.6872], ["N", "16f", 0.1766, 0.484, 0.2686]]}}, "values": {"formation_energy_eV_per_atom": -0.026, "energy_above_hull_meV_per_atom": 403, "cohesive_energy_eV_per_atom": 5.69, "band_gap_eV": 6.69, "gap_is_direct": false, "least_direct_gap_eV": 6.72, "density_g_per_cm3": 1.48, "volume_Å3_per_atom": 17.33, "magnetic_order": "none", "dimensions_of_bonding": 3, "is_polar": false, "nearest_neighbours_Å": {"C–N": 1.15, "B–C": 1.58, "K–N": 2.91}, "neighbours": {"K": "8 N (4 at 2.91 and 4 at 3.13 Å)", "B": "4 C at 1.58 Å", "C": "1 N at 1.15 Å and 1 B at 1.58 Å (N–C–B 179°)", "N": "1 C at 1.15 Å and 2 K at 2.91 and 3.13 Å"}, "lowest_mixture_of_other_formulas": [{"formula": "KC2N3", "space_group": "P2_1/c", "share_of_atoms": 0.6, "formation_energy_eV_per_atom": -0.256, "structure_is_from": "the Materials Project"}, {"formula": "BN", "space_group": "P6_3/mmc", "share_of_atoms": 0.2, "formation_energy_eV_per_atom": -1.379, "structure_is_from": "the Materials Project"}, {"formula": "C", "share_of_atoms": 0.2}], "energy_above_that_mixture_meV_per_atom": 403}, "measured": ["Measured: density 1.479 g/cm³ (tetragonal, calculated from X-ray cell)."], "notes_on_the_results": {"notes": ["The formation energy is relative to bcc K, α-rhombohedral B, graphite and N₂ molecules.", "The relaxed crystal is itself among the listed phases, one from the Materials Project, and the Materials Project or the COD lists a sample in its space group.", "No moments survive from a start with parallel spins.", "The band gap is indirect, from the zone-boundary point k = (0, 0, 1) to a point near k = (0.09, 0.5, 0). The least direct gap lies at a point near k = (0.5, 0, 0). Here k is in the reciprocal axes of the conventional cell."]}, "run_times": {"relaxation_and_ground_state": ["r²SCAN single point (20 atoms, 32 k-points, spin-polarised): 3 s on one H100 GPU.", "r²SCAN single point (20 atoms, 128 k-points): 10 s on 4 vCPUs (Intel Xeon Platinum 8488C).", "r²SCAN relaxation (20 atoms, 32 k-points, 6 steps): 48 s on 4 vCPUs (AMD EPYC 7R43).", "r²SCAN single point with band energies, 2 runs (20 atoms, 32 k-points): 6 s (bands at 31 k-points) and 7 s (bands at 34 k-points) on 16 vCPUs (AMD EPYC).", "Together these used 7.3 vCPU-minutes and 3 s of an H100."]}}